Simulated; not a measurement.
{"formula": "ScZr3Ru4", "space_group": "R-3m", "property": "Mössbauer parameters", "of": {"nucleus": "99Ru"}, "method": {"name": "r²SCAN", "program": "dft", "known_error": "In our tests its isomer shifts missed 11 measured ones by 0.06 mm/s on average, of a range of 1.9."}, "notes": ["The parameters are for atoms at rest. Velocities are for the γ ray of 89.4 keV. The coupling is eQVzz, for the excited level's tabulated quadrupole moment Q of +231 mb (Stone, IAEA, INDC(NDS)-0833, 2021). A site's number counts its element's sites in the structure's order.", "The isomer shift is against Ru metal, from the density at the nucleus by a straight line that is fitted to the measured shifts of 11 sites. Four of those are complex ions, which we calculated in salts of our own choice. We haven't compared this nucleus's calculated couplings with measured ones."], "structure": {"cell": {"a": 4.591, "c": 22.471}, "sites": [["Sc", "3a", 0, 0, 0], ["Zr", "3b", 0, 0, 0.5], ["Zr", "6c", 0, 0, 0.2518], ["Ru", "6c", 0, 0, 0.1258], ["Ru", "6c", 0, 0, 0.3759]], "relaxed_in": "r²SCAN", "starting_structure": "a guess, made by putting other elements into another crystal's structure, and relaxing or resizing it with learned potentials"}, "values": {"sites": {"Ru1": {"isomer_shift_mm_per_s": -0.06, "quadrupole_coupling_mm_per_s": -0.06, "Vzz_1e21_V_per_m2": -0.73, "asymmetry": 0, "Vzz_axis": "along c (along its bonds to Sc and Zr)"}, "Ru2": {"isomer_shift_mm_per_s": -0.07, "quadrupole_coupling_mm_per_s": 0.07, "Vzz_1e21_V_per_m2": 0.96, "asymmetry": 0, "Vzz_axis": "along c (towards a neighbouring Zr)"}}, "mean_isomer_shift_mm_per_s": -0.07}, "ground_state": {"method": "r²SCAN", "program": "dft", "energy_above_hull_meV_per_atom": 0, "magnetic_order": "none"}, "notes_on_the_results": {"notes": ["By Löwdin's projections, Ru1's d orbitals hold 7.45 electrons, and dxy + dx²−y² − (dxz + dyz)/2 − dz² is −0.03, with z along the axis of Vzz; Ru2's d orbitals hold 7.48 electrons, and dxy + dx²−y² − (dxz + dyz)/2 − dz² is +0.03, with z along the axis of Vzz. These counts move charge from anions to cations, so they compare only between sites with like neighbours, and to about 0.03 electron. A positive imbalance makes Vzz more positive, but uneven p orbitals, which aren't counted, often outweigh it."]}, "run_times": {"this_property": ["r²SCAN single point with electric field gradients (8 atoms, 2,916 k-points): 14 s on 16 vCPUs (AMD EPYC).", "r²SCAN single point with electric field gradients (8 atoms, 1,372 k-points): 26 s on 4 vCPUs (AMD EPYC).", "r²SCAN single point (8 atoms, 864 k-points): 24 s on 4 vCPUs (AMD EPYC).", "Together these used 7.1 vCPU-minutes."]}}